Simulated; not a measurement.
{"property": "hyperfine couplings of a paramagnetic defect, as ESR and ENDOR would see them", "host": "wurtzite AlN", "formula": "AlN", "defect": "Hf on a site of Al next to a vacancy of N", "symbol": "Hf_Al–v_N", "charge": -1, "spin_S": "1/2", "method": "Every coupling is calculated by DFT, and not measured, in the plane-wave PAW program VASP 6.6.1 (a patched build), with the tensors as in Szász, Hornos, Marsman and Gali (Phys. Rev. B 88, 075202). Each is under its method's name: the screened hybrid HSE06; DD-PBE0, an unscreened hybrid with a share of 1/ε∞ = 0.236 of exact exchange (with ε∞ from r²SCAN in our DFT code); the meta-GGA r²SCAN; or the GGA PBEsol. With less exact exchange a trapped carrier tends to spread further. The cell has 160 sites, on r²SCAN's lattice from our DFT code, with the Γ point alone, a cutoff of 400 eV and the PAW files Al_GW, Hf_sv and N. The starting structure and the spin came from an earlier search over sites, shapes and spins, in r²SCAN and HSE06 in our DFT code. HSE06 relaxed it at that spin, aiming at forces under 0.05 eV/Å. Each method was then made self-consistent at that one structure and spin, from HSE06's orbitals. To show the one k-point's error, which is probably smaller in the hybrids, PBEsol was also run on a 2×2×2 Monkhorst–Pack mesh. The contact term includes VASP's perturbative term for the core's polarisation at N, which VASP finds with a GGA's potential in every method. It leaves out the frozen core's polarisation at Al and Hf. No quadrupole coupling is given for Hf, as the field gradient there depends too much on the PAW file or on spin–orbit coupling. The calculation is scalar-relativistic, with no spin–orbit coupling, and so has no g shift and no orbital term. It has no vibrations either. Nuclear spins, moments and abundances are from EasySpin's table, after Stone (IAEA INDC(NDS)-0658 and 0650).", "lab_check": "Couplings of a host's own d metal, or of a guest like it, with spin in its d shell are hardly checked, and may be as poor as those of other transition metals. For transition-metal guests' own nuclei, the method missed its check against 28 measured couplings: HSE06's median error in a coupling's size was 39%, with 8 within 30%. DD-PBE0's was 39%, r²SCAN's 51% and PBEsol's 48%. Even the 16 d³ and d⁵ ions of V to Fe, which have little orbital moment, were all too small in size in HSE06, by 30 to 57%. The 5 d⁷ and d⁸ ions of Co, Ni and Cu, whose orbital term is left out, were all too large, by 15 to 216%. For nuclei other than transition-metal guests' own, the method passed its check against 73 measured couplings of 45 centres: HSE06's median error in a coupling's size was 7%, with 65 within 30%. DD-PBE0's was 7%, r²SCAN's 10% and PBEsol's 19%. HSE06's median error in 16 measured quadrupole couplings' sizes was 8%, and 58 of 71 centres had the point group of their source's model. Signs weren't checked, and many of the measured values were read from abstracts or from others' tables. Another 8 measured centres have no finished calculation.", "known_error": "In tests in HSE06 on a few centres, the largest coupling of the atom with the most spin changed by up to 7% in a cell twice as large (5 centres, in SiC, AlN, Si₃N₄ and HfO₂), by up to 3% with a higher cutoff and finer grids (9 centres), and by under 1% when relaxed further (10). In the first two of those tests, weaker couplings changed by up to 11% and 6%. All of those were at the Γ point. For five more centres in smaller cells of InGaZnO₄, In₂O₃ and ZnO, three of them at a mean-value point, the higher cutoff and finer grids changed none by over 4%. In narrower gaps the spin reaches further, and the errors are larger: for Se⁺ in Si, in PBEsol, 512 sites on a mesh changed the nearest Si's coupling by about 20%, and a weaker one by over a factor of two. Each PAW file was tested on a few small radicals or free ions, against all-electron X2C in PySCF in the same functional, with the coupling's operator by our own code. Each isotope below has VASP's error in a for the worst test with s-like spin, and for the worst with pure p or d spin, whose a comes from polarisation alone, where there was such a test. Those errors are percentages of the all-electron HSE06 value, and a positive one lies on the side away from zero. With p or d spin, much of r²SCAN's and PBEsol's difference from HSE06 in a is this error in the core's treatment, so b and the atoms' spins compare the functionals more fairly. The field gradients weren't tested in that way. Quadrupole couplings of B, Zn, Ga, Ge and In may be somewhat off. Searching 61 defects again, with three times the random moves, found a lower state at 7 of their 183 stable charges (4%).", "definitions": "Couplings are for H = S·A·I, with the state's whole spin S, and include the sign of the isotope's magnetic moment. The isotropic part a is the contact term. The axial part b is half of the dipolar principal value of largest size, so an axial tensor has a + 2b along its axis and a − b across it. At g = 2, 28.0 MHz splits a line by 1 mT. Vzz is the electric field gradient's principal value of largest size, and η is |Vxx − Vyy|/|Vzz|. In the methods other than HSE06, b and Vzz are from the principal values whose axes lie nearest to HSE06's. An atom's spin is the net spin, in electrons, of all the space that is nearer to it than to any other atom, so a vacancy's is shared among its neighbours. The parts by angular momentum are those within its PAW sphere, which misses much of a diffuse orbital and can take in some of a neighbour's. Places are in Å from the defect's middle. They and the axes are in the Cartesian frame of the primitive cell below. A small v is a vacancy.", "notes": ["Spin lies in the d shell of Hf. Except in high-spin d⁵ and octahedral d³, the missing orbital term can change its couplings by up to a factor of three, or even their sign.", "The quadrupole coupling of Al may be somewhat too small, through its PAW file."], "structure_in_HSE06": {"in_words": "One Hf lies on a 4-fold site of Al, with 4 N at 2.09 to 2.93 Å. A 4-fold site of N is empty, 1.63 Å from the Hf.", "atoms_as_element_x_y_z_spin": ["Hf -0.68 0.39 0.20 0.33", "Al 2.14 0.47 0.43 0.16", "Al 0.66 -2.09 0.46 0.14", "Al 0.67 -0.37 -2.08 0.05", "N -2.53 -0.48 -0.25 0.02", "N -0.85 2.43 -0.25 0.02", "N -0.88 0.51 2.36 0.00"]}, "spin_on_all_atoms_by_element": {"HSE06": {"Al": 0.43, "Hf": 0.33, "N": 0.23}, "DD-PBE0": {"Al": 0.43, "Hf": 0.33, "N": 0.24}, "r²SCAN": {"Al": 0.43, "Hf": 0.33, "N": 0.24}, "PBEsol": {"Al": 0.44, "Hf": 0.3, "N": 0.26}, "PBEsol on the mesh": {"Al": 0.44, "Hf": 0.3, "N": 0.26}}, "isotopes": {"¹⁷⁷Hf": {"I": "7/2", "γ/2π_MHz/T": 1.728, "Q_barn": 3.37, "natural_abundance_percent": 18.6, "tests_on_radicals": {"with pure d spin": "none", "with s-like spin": {"all_electron_a_in_HSE06_MHz": 511, "VASP's_error_percent": {"HSE06": 10, "r²SCAN": 10, "PBEsol": 12}}, "VASP's_error_in_b_in_HSE06_percent": -7}}, "²⁷Al": {"I": "5/2", "γ/2π_MHz/T": 11.103, "Q_barn": 0.1466, "natural_abundance_percent": 100.0, "tests_on_radicals": {"with s-like spin": {"all_electron_a_in_HSE06_MHz": 640, "VASP's_error_percent": {"HSE06": -1, "r²SCAN": -5, "PBEsol": 0}}, "with pure p spin": {"all_electron_a_in_HSE06_MHz": -118, "VASP's_error_percent": {"HSE06": 4, "r²SCAN": 11, "PBEsol": -4}}, "VASP's_error_in_b_in_HSE06_percent": 0}}, "¹⁴N": {"I": "1", "γ/2π_MHz/T": 3.078, "Q_barn": 0.02044, "natural_abundance_percent": 99.632, "tests_on_radicals": {"with s-like spin": {"all_electron_a_in_HSE06_MHz": 127, "VASP's_error_percent": {"HSE06": 2, "r²SCAN": 13, "PBEsol": 5}}, "with pure p spin": {"all_electron_a_in_HSE06_MHz": 26.2, "VASP's_error_percent": {"HSE06": 6, "r²SCAN": 67, "PBEsol": 22}}, "VASP's_error_in_b_in_HSE06_percent": 3}}}, "about_the_shells": "No symmetry was imposed on the runs. The approximate point group has those of the crystal's operations that keep the nearby atoms within 0.07 Å (0.2 Å in a flexible network, if its bonds match), and the main spins and their couplings within 15%, in HSE06 or on a mesh if one was run. Spins and tensors are averaged over it, since the supercell and its k-point often have less symmetry than the defect. Where they split like nuclei by more than that, the group found is too low. A shell is the nuclei of one element that lie about as far from the defect's middle and whose principal values match within about 5% of the largest, by symmetry or by chance. Its values are their mean, and its place, neighbours and axis are those of one of them. Only the defect's own atoms, those with the most spin and the most strongly coupled are given, and none that lies nearly as close to the defect's image in the next cell. The values are for one frozen structure, whose spin can be gathered on fewer atoms than ESR finds. A real centre that hops or tunnels between like distortions shows their average, and one on another of the host's sites may differ.", "approximate_point_group": "C1", "shells": [{"nucleus": "¹⁷⁷Hf", "count": 1, "role": "the defect's own and the one with the most spin in HSE06", "place_Å": "-0.68 0.39 0.20", "neighbours": "4 N at 2.09 to 2.93 Å", "spin_on_each_atom": {"HSE06": 0.333, "DD-PBE0": 0.33, "r²SCAN": 0.329, "PBEsol": 0.303, "PBEsol on the mesh": 0.302}, "spin_in_its_sphere_in_HSE06": {"s": 0.002, "p": 0.019, "d": 0.182}, "isotropic_a_MHz": {"HSE06": 43.8, "DD-PBE0": 41.9, "r²SCAN": 65.7}, "axial_b_MHz": {"HSE06": 28.6, "DD-PBE0": 28.7, "r²SCAN": 27.3, "PBEsol": 28.1, "PBEsol on the mesh": 28.2}, "principal_values_in_HSE06_MHz": [101, 23.3, 7.2], "axis_of_b_in_HSE06": "0.52 0.85 0.07"}, {"nucleus": "²⁷Al", "count": 1, "place_Å": "2.14 0.47 0.43", "from_the_nearest_atom_with_the_most_spin_Å": 2.83, "neighbours": "3 N at 1.93 to 1.95 Å", "spin_on_each_atom": {"HSE06": 0.164, "DD-PBE0": 0.164, "r²SCAN": 0.166, "PBEsol": 0.155, "PBEsol on the mesh": 0.156}, "spin_in_its_sphere_in_HSE06": {"s": 0.027, "p": 0.035, "d": 0.005}, "isotropic_a_MHz": {"HSE06": 243, "DD-PBE0": 243, "r²SCAN": 248, "PBEsol": 226, "PBEsol on the mesh": 229}, "axial_b_MHz": {"HSE06": 16.4, "DD-PBE0": 16.4, "r²SCAN": 17.0, "PBEsol": 14.4, "PBEsol on the mesh": 14.6}, "principal_values_in_HSE06_MHz": [276, 229, 225], "axis_of_b_in_HSE06": "0.97 0.05 0.25", "quadrupole_coupling_eQVzz/h_MHz": {"HSE06": -5.2, "DD-PBE0": -5.19, "r²SCAN": -5.17, "PBEsol": -4.78, "PBEsol on the mesh": -4.71}, "η_in_HSE06": 0.46}, {"nucleus": "²⁷Al", "count": 1, "place_Å": "0.66 -2.09 0.46", "from_the_nearest_atom_with_the_most_spin_Å": 2.84, "neighbours": "3 N at 1.93 to 1.96 Å", "spin_on_each_atom": {"HSE06": 0.144, "DD-PBE0": 0.144, "r²SCAN": 0.147, "PBEsol": 0.139, "PBEsol on the mesh": 0.137}, "spin_in_its_sphere_in_HSE06": {"s": 0.021, "p": 0.029, "d": 0.005}, "isotropic_a_MHz": {"HSE06": 190, "DD-PBE0": 190, "r²SCAN": 194, "PBEsol": 182, "PBEsol on the mesh": 180}, "axial_b_MHz": {"HSE06": 14.2, "DD-PBE0": 14.2, "r²SCAN": 14.9, "PBEsol": 12.7, "PBEsol on the mesh": 12.4}, "principal_values_in_HSE06_MHz": [219, 179, 173], "axis_of_b_in_HSE06": "-0.46 0.82 -0.33", "quadrupole_coupling_eQVzz/h_MHz": {"HSE06": -5.86, "DD-PBE0": -5.85, "r²SCAN": -5.76, "PBEsol": -5.22, "PBEsol on the mesh": -5.41}, "η_in_HSE06": 0.4}, {"nucleus": "²⁷Al", "count": 1, "place_Å": "0.67 -0.37 -2.08", "from_the_nearest_atom_with_the_most_spin_Å": 2.76, "neighbours": "3 N at 1.92 to 1.95 Å", "spin_on_each_atom": {"HSE06": 0.051, "DD-PBE0": 0.052, "r²SCAN": 0.048, "PBEsol": 0.059, "PBEsol on the mesh": 0.06}, "spin_in_its_sphere_in_HSE06": {"s": -0.005, "d": 0.007}, "isotropic_a_MHz": {"HSE06": -46.2, "DD-PBE0": -45.1, "r²SCAN": -54.5, "PBEsol": -28.1, "PBEsol on the mesh": -28.0}, "axial_b_MHz": {"HSE06": 2.84, "DD-PBE0": 2.81, "r²SCAN": 3.2, "PBEsol": 2.44, "PBEsol on the mesh": 2.59}, "principal_values_in_HSE06_MHz": [-51.4, -46.7, -40.5], "quadrupole_coupling_eQVzz/h_MHz": {"HSE06": -8.69, "DD-PBE0": -8.68, "r²SCAN": -8.51, "PBEsol": -7.77, "PBEsol on the mesh": -7.77}, "η_in_HSE06": 0.46}, {"nucleus": "²⁷Al", "count": 1, "place_Å": "3.80 3.20 0.39", "from_the_nearest_atom_with_the_most_spin_Å": 5.3, "neighbours": "4 N at 1.87 to 1.90 Å", "spin_on_each_atom": {"HSE06": 0.01, "DD-PBE0": 0.01, "r²SCAN": 0.01, "PBEsol": 0.011, "PBEsol on the mesh": 0.01}, "spin_in_its_sphere_in_HSE06": {"s": 0.003, "p": 0.004, "d": 0.001}, "isotropic_a_MHz": {"HSE06": 28.5, "DD-PBE0": 28.8, "r²SCAN": 30.9, "PBEsol": 32.8, "PBEsol on the mesh": 30.4}, "axial_b_MHz": {"HSE06": 1.77, "DD-PBE0": 1.78, "r²SCAN": 1.88, "PBEsol": 1.82, "PBEsol on the mesh": 1.8}, "principal_values_in_HSE06_MHz": [32.1, 26.8, 26.7], "axis_of_b_in_HSE06": "0.83 0.27 0.48", "quadrupole_coupling_eQVzz/h_MHz": {"HSE06": -2.43, "DD-PBE0": -2.43, "r²SCAN": -2.36, "PBEsol": -2.31, "PBEsol on the mesh": -2.28}, "η_in_HSE06": 0.84}, {"nucleus": "²⁷Al", "count": 1, "place_Å": "-0.87 -4.89 0.39", "from_the_nearest_atom_with_the_most_spin_Å": 5.28, "neighbours": "4 N at 1.87 to 1.90 Å", "spin_on_each_atom": {"HSE06": 0.01, "DD-PBE0": 0.01, "r²SCAN": 0.011, "PBEsol": 0.011, "PBEsol on the mesh": 0.011}, "spin_in_its_sphere_in_HSE06": {"s": 0.003, "p": 0.004, "d": 0.001}, "isotropic_a_MHz": {"HSE06": 26.9, "r²SCAN": 29.3, "PBEsol": 29.7, "PBEsol on the mesh": 31.5}, "axial_b_MHz": {"HSE06": 1.93, "DD-PBE0": 1.94, "r²SCAN": 2.05, "PBEsol": 1.98, "PBEsol on the mesh": 1.96}, "principal_values_in_HSE06_MHz": [30.8, 25.1, 24.9], "axis_of_b_in_HSE06": "-0.19 0.86 -0.47", "quadrupole_coupling_eQVzz/h_MHz": {"HSE06": 2.17, "DD-PBE0": 2.17, "r²SCAN": 2.13, "PBEsol": 2.09, "PBEsol on the mesh": 2.04}, "η_in_HSE06": 0.88}, {"nucleus": "¹⁴N", "count": 2, "place_Å": "-0.88 -3.11 -0.19", "from_the_nearest_atom_with_the_most_spin_Å": 3.53, "neighbours": "4 Al at 1.87 to 1.96 Å", "spin_on_each_atom": {"HSE06": 0.061, "DD-PBE0": 0.061, "r²SCAN": 0.063, "PBEsol": 0.06, "PBEsol on the mesh": 0.06}, "spin_in_its_sphere_in_HSE06": {"s": 0.009, "p": 0.033}, "isotropic_a_MHz": {"HSE06": 24.6, "DD-PBE0": 24.6, "r²SCAN": 26.9, "PBEsol": 23.3, "PBEsol on the mesh": 23.5}, "core's_part_of_a_in_HSE06_MHz": -2.1, "axial_b_MHz": {"HSE06": 2.55, "DD-PBE0": 2.56, "r²SCAN": 2.67, "PBEsol": 2.47, "PBEsol on the mesh": 2.46}, "principal_values_in_HSE06_MHz": [29.7, 22.2, 22.0], "axis_of_b_in_HSE06": "0.32 0.95 0.05", "quadrupole_coupling_eQVzz/h_MHz": {"HSE06": -0.23, "DD-PBE0": -0.23, "r²SCAN": -0.23, "PBEsol": -0.23, "PBEsol on the mesh": -0.21}, "η_in_HSE06": 0.89}, {"nucleus": "²⁷Al", "count": 1, "place_Å": "-2.43 3.22 0.38", "from_the_nearest_atom_with_the_most_spin_Å": 3.32, "neighbours": "4 N at 1.87 to 1.90 Å", "spin_on_each_atom": {"HSE06": 0.002, "DD-PBE0": 0.002, "r²SCAN": 0.002, "PBEsol": 0.002, "PBEsol on the mesh": 0.002}, "spin_in_its_sphere_in_HSE06": {"s": 0.001, "p": 0.001}, "isotropic_a_MHz": {"HSE06": 8.96, "DD-PBE0": 9.04, "r²SCAN": 8.82, "PBEsol": 10.5, "PBEsol on the mesh": 9.64}, "axial_b_MHz": {"HSE06": 0.66, "DD-PBE0": 0.67, "r²SCAN": 0.66, "PBEsol": 0.68, "PBEsol on the mesh": 0.69}, "principal_values_in_HSE06_MHz": [10.3, 8.34, 8.26], "axis_of_b_in_HSE06": "-0.65 0.74 0.20", "quadrupole_coupling_eQVzz/h_MHz": {"HSE06": 1.85, "DD-PBE0": 1.85, "r²SCAN": 1.83, "PBEsol": 1.77, "PBEsol on the mesh": 1.74}, "η_in_HSE06": 0.57}], "agreement_between_methods": {"about": "Each is against HSE06. The overlap is 1 − Σ|s − s′|/Σ(|s| + |s′|) over all atoms, and is 1 where their spins are the same. The counts and the mean are over the shells above that have a principal value of 5 MHz or more in HSE06, and the mean is of the changes' sizes, in the principal value whose axis lies nearest to that of HSE06's largest. DD-PBE0 has nearly HSE06's share of exact exchange in this host, so their agreement is little test.", "DD-PBE0": {"overlap_of_the_atoms'_spins": 1.0, "shells_with_the_same_sign_of_a": "8 of 8", "same_strongest_shell": true, "mean_change_in_the_largest_principal_value_percent": 1}, "r²SCAN": {"overlap_of_the_atoms'_spins": 0.98, "shells_with_the_same_sign_of_a": "8 of 8", "same_strongest_shell": true, "mean_change_in_the_largest_principal_value_percent": 8}, "PBEsol": {"overlap_of_the_atoms'_spins": 0.95, "shells_with_the_same_sign_of_a": "8 of 8", "same_strongest_shell": true, "mean_change_in_the_largest_principal_value_percent": 14}}, "host_crystal": {"space_group": "P6_3mc", "primitive_cell_Å": ["3.1071 0.0000 0.0000", "-1.5536 2.6908 0.0000", "0.0000 0.0000 4.9789"], "supercell_matrix": [[-4, 0, 0], [1, -2, 2], [2, 5, 0]], "nearest_image_Å": 12.4}, "run_times": ["a rough start in PBEsol or PBEsol+U, an HSE06 relaxation, and the couplings in HSE06 and then in the three other methods, and in PBEsol on a mesh, in VASP (159 atoms): 2,547 s on 16 vCPUs (AMD EPYC)."]}